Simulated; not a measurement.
{"material": "amorphous SiO₂/largely crystalline HfO₂ with an oxide layer of 75% Mg and 25% W", "family": "dipole layers between amorphous silica and largely crystalline hafnia", "design": {"dopant": "Mg", "codopant": "W", "share": 25}, "added_cations_1e14_per_cm2": {"Mg": 5.44, "W": 1.81}, "method": "Learned potentials made this structure. NEP89 quenched the two films, and PET-MAD relaxed them, and then, with every mass set to 25 u, melted the middle of the stack at 5000 K, held it at 3200 K for 4.5 ps, cooled it to 1400 K in 9 ps and then to 100 K, and relaxed it. r²SCAN at 500 eV (PAW, Γ point, dipole correction) then relaxed it for up to 12 steps, towards 0.12 eV/Å. Atoms tagged 0 stayed where the potentials put them, and those tagged 2 moved as one body. The undoped stacks' and crystalline oxides' values were calculated beforehand in the DFT code, with the same PAW files. A threshold shift is the vacuum step of a blank, which is the same stack with a layer of HfO₂, less this stack's.", "check_against_measurements": "This method missed its check: for six elements, differences between mean shifts were 0.32 V off, where 0.25 was allowed and predicting no change gives 0.44. That supports a large change's direction, and not its size. The other quantities are unchecked. No measured shift was compared for W.", "limits": "There is no silicon channel, gate metal or fixed charge, and the layer was put at the interface by hand. The potentials have no explicit long-range electrostatics. PET-MAD's energies favour large dipoles more than r²SCAN's do, so it probably exaggerates differences between layers. The slab's free faces can set its gap. The melt's height is fixed by an assumed volume for each oxide, which the added thickness mostly repeats.", "note": "This is one small glass. Its step scatters from glass to glass by 0.6 to 1.2 V, depending on the layer, so only the mean of many is a prediction. A state's shares are as the DFT code divides it among the atoms, and another division would give other shares.", "zero_of_the_shifts": "The blank only adds HfO₂ to HfO₂, which should shift nothing, yet its vacuum step lies 0.26 ± 0.05 V from that of the stack with no layer, for an unknown cause. So the zero of these shifts is unsure by about that much, and those from the blank were mostly more negative than the measured ones. This layer's mean shift is negative from the blank and positive from the stack with no layer, so the calculation doesn't show which way it moves a threshold.", "threshold_shift_of_all_cells_V": {"mean": -0.252, "standard_error": 0.067, "cells": 127, "mean_from_the_stack_with_no_layer": 0.016}, "r2SCAN": {"vacuum_step_hafnia_less_silica_eV": -1.677, "slab_gap_eV": 2.685, "highest_filled_state_shares": {"O": 0.95, "Si": 0.04, "Hf": 0.0, "Mg": 0.01, "W": 0.0}, "lowest_empty_state_shares": {"O": 0.39, "Si": 0.0, "Hf": 0.08, "Mg": 0.01, "W": 0.53}, "threshold_shift_V": -0.322, "largest_force_left_eV_per_angstrom": 0.098, "dopants": {"Mg": {"effective_coordination_number": 4.22, "oxygen_bond_angstrom": 2.014, "share_of_its_oxygens_on_Si": 0.25, "share_of_its_oxygens_on_Hf": 0.71}, "W": {"effective_coordination_number": 4.21, "oxygen_bond_angstrom": 1.813, "share_of_its_oxygens_on_Si": 0.0, "share_of_its_oxygens_on_Hf": 0.67}}, "Si_O_Si_bridges": 45, "oxygens_on_one_Si": 6, "O_O_bonds": 0}, "HSE06_on_that_structure": {"vacuum_step_hafnia_less_silica_eV": -1.763, "slab_gap_eV": 3.856}, "structure_from_the_learned_potentials": {"cell_angstrom": [10.5, 10.5, 29.0], "elements": "O O O O Si O O Si O O O Si O O Si O O Si O O O O O O O O O O Si O Si O Si O O Si O Si O O O O Si O Si O O Si O O Si Si Si O O Si O O O O O Si Si O Si Si O Si Si Si O O O O O O O O O O O Hf Hf O Hf Hf O O O O O O O O O O O O O Hf O Hf O Hf O O O Hf O O O O Hf O O O O O Hf O Hf O Hf Hf Hf Hf Hf Hf Hf Hf O O O Hf Hf O O Hf O O O Hf O Hf O Mg W Mg Mg Mg O Mg Mg O O O W O O O O O O O", "tags": "10111101010011110011001101001001100010001001010101010111000000010100100111211111222121211122212122222212121112221111221211211111212212222222111211111111111111111111", "positions_angstrom": [[1.224, 2.223, 9.646], [8.316, 8.392, 5.593], [4.623, 3.865, 11.879], [1.256, 10.412, 12.914], [0.118, 2.696, 10.724], [2.018, 4.496, 14.113], [6.318, 6.711, 5.415], [4.257, 2.258, 11.929], [1.421, 1.264, 5.668], [6.53, 0.781, 10.474], [6.534, 1.057, 6.094], [5.37, 5.598, 6.106], [4.616, 9.349, 10.505], [4.387, 5.037, 9.638], [8.531, 8.972, 11.6], [1.006, 3.659, 11.739], [9.181, 1.003, 5.735], [1.27, 0.757, 8.966], [5.414, 1.376, 12.695], [6.623, 0.236, 16.111], [0.269, 9.429, 5.869], [5.67, 9.144, 5.901], [7.974, 7.568, 12.297], [3.301, 7.429, 9.288], [2.613, 5.385, 7.71], [6.588, 5.46, 11.18], [7.86, 4.992, 8.271], [8.038, 2.604, 7.451], [4.976, 5.282, 11.114], [3.978, 0.631, 5.869], [2.709, 4.539, 6.325], [9.003, 6.132, 10.278], [3.672, 8.022, 10.764], [3.137, 3.019, 6.622], [5.168, 0.045, 8.167], [8.206, 8.943, 8.494], [1.289, 10.079, 10.046], [0.126, 0.5, 6.252], [1.202, 4.577, 5.733], [2.591, 0.856, 8.039], [2.922, 2.179, 12.941], [9.595, 8.329, 7.915], [6.825, 8.054, 6.176], [4.389, 6.759, 11.569], [2.78, 1.459, 6.538], [4.093, 1.482, 10.475], [8.992, 4.563, 5.931], [8.035, 6.054, 11.569], [10.44, 6.802, 5.941], [7.841, 2.183, 12.774], [10.389, 5.257, 6.414], [1.126, 9.528, 11.585], [3.793, 6.082, 8.55], [10.126, 8.875, 11.685], [9.495, 3.64, 10.006], [6.939, 1.064, 12.065], [3.939, 5.173, 5.438], [8.042, 10.459, 7.928], [7.034, 8.044, 7.805], [0.086, 0.824, 7.864], [4.993, 6.322, 7.507], [9.786, 8.22, 6.3], [7.77, 4.099, 6.921], [8.042, 8.922, 10.076], [9.235, 4.966, 9.14], [5.084, 0.284, 9.824], [6.305, 4.276, 6.263], [5.329, 0.082, 6.544], [1.599, 3.254, 13.179], [7.97, 1.132, 6.816], [10.423, 5.112, 8.048], [2.35, 8.419, 11.612], [4.424, 6.994, 20.005], [9.655, 3.102, 19.85], [5.746, 7.038, 23.531], [9.652, 7.498, 19.927], [1.424, 8.668, 17.312], [1.483, 0.319, 18.822], [4.308, 0.03, 19.983], [2.169, 3.556, 19.543], [8.508, 1.786, 21.769], [1.788, 8.783, 23.158], [4.374, 0.034, 22.058], [9.921, 8.066, 14.832], [9.622, 3.536, 22.058], [5.65, 5.539, 19.453], [5.786, 5.281, 21.575], [6.46, 8.776, 18.028], [1.617, 5.863, 16.543], [6.497, 5.185, 17.513], [8.187, 7.032, 23.584], [2.936, 0.034, 23.582], [3.259, 5.284, 21.77], [6.989, 2.034, 18.104], [0.495, 7.036, 23.53], [4.992, 3.518, 19.846], [5.746, 3.534, 23.533], [0.538, 8.782, 21.572], [2.936, 3.534, 23.585], [1.787, 5.284, 23.157], [8.187, 0.033, 23.582], [7.04, 8.783, 23.159], [6.998, 0.1, 19.798], [1.788, 1.782, 23.158], [1.792, 7.132, 19.318], [0.536, 5.284, 21.571], [9.6, 10.405, 19.987], [0.556, 8.798, 19.293], [7.829, 10.185, 12.431], [3.259, 1.785, 21.769], [8.51, 8.783, 21.768], [8.507, 5.285, 21.768], [7.972, 8.628, 19.407], [9.157, 0.455, 15.285], [9.41, 5.206, 15.39], [3.95, 8.796, 17.752], [8.187, 3.535, 23.585], [5.786, 1.776, 21.576], [0.715, 4.37, 15.651], [0.536, 1.775, 21.574], [10.384, 9.438, 16.127], [9.398, 1.382, 17.725], [7.039, 1.782, 23.16], [2.804, 7.014, 17.575], [8.493, 6.758, 14.515], [0.847, 2.275, 18.991], [8.409, 1.485, 19.517], [5.601, 8.885, 16.254], [4.373, 3.535, 22.062], [5.308, 1.578, 19.314], [2.936, 7.033, 23.583], [5.787, 8.782, 21.575], [3.909, 1.622, 17.833], [9.624, 0.035, 22.056], [7.039, 5.284, 23.16], [3.259, 8.784, 21.768], [0.496, 3.536, 23.527], [4.374, 7.036, 22.059], [5.746, 0.035, 23.531], [0.495, 0.034, 23.53], [7.034, 7.814, 15.335], [2.85, 10.45, 17.227], [7.082, 6.894, 19.695], [9.624, 7.034, 22.056], [9.406, 8.999, 17.853], [1.927, 5.372, 20.129], [5.426, 5.302, 16.09], [2.64, 0.344, 14.192], [7.837, 3.789, 13.845], [3.258, 3.557, 17.766], [8.592, 5.31, 12.883], [5.021, 8.792, 19.504], [9.799, 1.151, 13.289], [1.226, 3.076, 17.152], [9.995, 1.424, 11.408], [4.531, 6.922, 16.0], [7.976, 1.35, 16.437], [1.454, 0.218, 15.789], [4.019, 10.056, 15.49], [0.43, 2.602, 14.126], [7.79, 2.824, 15.556], [4.398, 3.892, 16.0], [3.959, 5.405, 18.104], [6.548, 5.176, 14.687]]}, "structure_after_r2SCAN": {"cell_angstrom": [10.5, 10.5, 29.0], "elements": "O O O O Si O O Si O O O Si O O Si O O Si O O O O O O O O O O Si O Si O Si O O Si O Si O O O O Si O Si O O Si O O Si Si Si O O Si O O O O O Si Si O Si Si O Si Si Si O O O O O O O O O O O Hf Hf O Hf Hf O O O O O O O O O O O O O Hf O Hf O Hf O O O Hf O O O O Hf O O O O O Hf O Hf O Hf Hf Hf Hf Hf Hf Hf Hf O O O Hf Hf O O Hf O O O Hf O Hf O Mg W Mg Mg Mg O Mg Mg O O O W O O O O O O O", "tags": "10111101010011110011001101001001100010001001010101010111000000010100100111211111222121211122212122222212121112221111221211211111212212222222111211111111111111111111", "positions_angstrom": [[1.233, 2.232, 9.614], [8.316, 8.392, 5.593], [4.657, 3.854, 11.858], [1.248, 10.386, 12.844], [0.108, 2.686, 10.678], [2.052, 4.449, 14.026], [6.318, 6.711, 5.415], [4.295, 2.251, 11.882], [1.421, 1.264, 5.668], [6.54, 0.731, 10.429], [6.534, 1.057, 6.094], [5.37, 5.598, 6.106], [4.593, 9.355, 10.518], [4.379, 5.034, 9.636], [8.511, 8.923, 11.582], [0.991, 3.645, 11.689], [9.181, 1.003, 5.735], [1.27, 0.757, 8.966], [5.432, 1.344, 12.65], [6.699, 0.065, 15.92], [0.269, 9.429, 5.869], [5.67, 9.144, 5.901], [7.984, 7.507, 12.258], [3.313, 7.432, 9.28], [2.613, 5.385, 7.71], [6.61, 5.435, 11.13], [7.86, 4.992, 8.271], [8.038, 2.604, 7.451], [4.995, 5.276, 11.097], [3.978, 0.631, 5.869], [2.709, 4.539, 6.325], [9.029, 6.16, 10.234], [3.676, 8.008, 10.758], [3.137, 3.019, 6.622], [5.168, 0.045, 8.167], [8.206, 8.943, 8.494], [1.308, 10.053, 10.014], [0.126, 0.5, 6.252], [1.202, 4.577, 5.733], [2.591, 0.856, 8.039], [2.94, 2.139, 12.848], [9.595, 8.329, 7.915], [6.825, 8.054, 6.176], [4.421, 6.758, 11.559], [2.78, 1.459, 6.538], [4.119, 1.492, 10.427], [8.992, 4.563, 5.931], [8.059, 6.017, 11.512], [10.44, 6.802, 5.941], [7.88, 2.128, 12.64], [10.389, 5.257, 6.414], [1.116, 9.48, 11.533], [3.793, 6.082, 8.55], [10.108, 8.854, 11.64], [9.47, 3.634, 9.998], [6.947, 1.008, 12.007], [3.939, 5.173, 5.438], [8.042, 10.459, 7.928], [7.034, 8.044, 7.805], [0.086, 0.824, 7.864], [4.993, 6.322, 7.507], [9.786, 8.22, 6.3], [7.77, 4.099, 6.921], [8.02, 8.893, 10.066], [9.235, 4.966, 9.14], [5.081, 0.269, 9.804], [6.305, 4.276, 6.263], [5.329, 0.082, 6.544], [1.631, 3.214, 13.095], [7.97, 1.132, 6.816], [10.423, 5.112, 8.048], [2.336, 8.372, 11.592], [4.557, 6.767, 19.726], [9.775, 2.888, 19.61], [5.882, 6.806, 23.266], [9.788, 7.274, 19.658], [1.558, 8.48, 17.064], [1.611, 0.104, 18.614], [4.44, -0.187, 19.725], [2.308, 3.336, 19.329], [8.644, 1.555, 21.503], [1.924, 8.552, 22.892], [4.511, -0.197, 21.793], [10.064, 7.916, 14.625], [9.758, 3.305, 21.793], [5.791, 5.316, 19.183], [5.923, 5.05, 21.31], [6.573, 8.504, 17.776], [1.683, 5.678, 16.453], [6.596, 4.957, 17.249], [8.324, 6.801, 23.318], [3.072, -0.197, 23.316], [3.395, 5.053, 21.504], [7.106, 1.848, 17.896], [0.631, 6.805, 23.264], [5.111, 3.303, 19.601], [5.882, 3.302, 23.268], [0.674, 8.551, 21.307], [3.072, 3.302, 23.32], [1.924, 5.052, 22.892], [8.323, -0.198, 23.316], [7.176, 8.552, 22.893], [7.129, -0.15, 19.513], [1.924, 1.55, 22.892], [1.945, 6.948, 19.112], [0.672, 5.053, 21.306], [9.726, 10.183, 19.731], [0.678, 8.58, 19.045], [7.777, 10.11, 12.414], [3.395, 1.554, 21.504], [8.646, 8.552, 21.503], [8.644, 5.054, 21.502], [8.095, 8.388, 19.138], [9.24, 0.284, 15.068], [9.448, 5.068, 15.3], [4.077, 8.627, 17.541], [8.323, 3.304, 23.32], [5.922, 1.545, 21.31], [0.745, 4.226, 15.554], [0.672, 1.544, 21.308], [10.509, 9.291, 15.911], [9.496, 1.16, 17.492], [7.175, 1.551, 22.894], [2.943, 6.835, 17.369], [8.613, 6.627, 14.396], [0.978, 2.055, 18.816], [8.527, 1.258, 19.285], [5.685, 8.702, 16.023], [4.509, 3.304, 21.796], [5.416, 1.376, 19.06], [3.072, 6.802, 23.318], [5.923, 8.55, 21.31], [4.02, 1.437, 17.594], [9.761, -0.196, 21.791], [7.175, 5.052, 22.894], [3.395, 8.553, 21.503], [0.632, 3.305, 23.262], [4.51, 6.805, 21.793], [5.882, -0.196, 23.266], [0.631, -0.197, 23.264], [7.129, 7.674, 15.125], [2.966, 10.258, 17.016], [7.224, 6.652, 19.462], [9.761, 6.803, 21.791], [9.529, 8.788, 17.597], [2.055, 5.16, 19.875], [5.462, 5.101, 15.866], [2.728, 0.259, 14.034], [7.912, 3.705, 13.707], [3.337, 3.35, 17.507], [8.681, 5.231, 12.764], [5.162, 8.576, 19.26], [9.891, 1.059, 13.199], [1.306, 2.887, 16.981], [10.008, 1.381, 11.322], [4.603, 6.75, 15.773], [8.06, 1.177, 16.221], [1.55, 0.105, 15.623], [4.092, 9.88, 15.264], [0.476, 2.536, 14.038], [7.879, 2.668, 15.366], [4.437, 3.688, 15.725], [4.091, 5.186, 17.828], [6.573, 5.023, 14.458]]}, "run_times": ["melt and quench of 2 cells with the learned potential PET-MAD, 64 runs (164 atoms): 1,999 to 5,488 s each on 4 vCPUs (AMD EPYC, Intel Xeon).", "r²SCAN relaxation, 128 runs (164 atoms): 104 to 896 s each on 16 vCPUs (AMD EPYC, Intel Xeon).", "HSE06 single point, 4 runs (164 atoms): 408 to 715 s each on 16 vCPUs (AMD EPYC, Intel Xeon)."]}